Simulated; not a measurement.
{"formula": "Y2MgS4", "space_group": "Cmc2_1", "property": "electric field gradients and quadrupole couplings", "method": {"name": "r²SCAN", "program": "dft", "known_error": "In our tests on 74 crystals, 83 quadrupole couplings of various elements lay typically 10% from the measured ones, and within 25% four times in five, though small ones can be far off."}, "notes": ["The gradients are for atoms at rest. Vzz is the tensor's principal value of largest size. A coupling is the size of eQVzz/h, for the isotope's tabulated quadrupole moment Q (Stone, IAEA, INDC(NDS)-0833, 2021). A site's number counts its element's sites in the structure's order.", "The remaining notes are on the crystal's structure and ground state.", "The gap in r²SCAN is typically 20 to 30% too narrow, by our tests."], "caution": "The crystal's structure or ground state is in some doubt; see the notes after the results.", "structure": {"cell": {"a": 3.784, "b": 12.481, "c": 12.851}, "sites": [["Y", "4a", 0, 0.1184, 0], ["Y", "4a", 0, 0.3612, 0.2028], ["Mg", "4a", 0, 0.3751, 0.8394], ["S", "4a", 0, 0.013, 0.7903], ["S", "4a", 0, 0.2604, 0.3896], ["S", "4a", 0, 0.2901, 0.6504], ["S", "4a", 0, 0.4633, 0.0177]], "relaxed_in": "r²SCAN", "starting_structure": "a calculated one from the Materials Project"}, "values": {"sites": {"Y1": {"Vzz_1e21_V_per_m2": 6.51, "asymmetry": 0.72}, "Y2": {"Vzz_1e21_V_per_m2": -2.86, "asymmetry": 0.02}, "Mg": {"Vzz_1e21_V_per_m2": -0.6, "asymmetry": 0.25, "Vzz_axis": "towards a neighbouring S", "isotope": "25Mg", "quadrupole_coupling_size_MHz": 2.9, "highest_NQR_line_MHz": 0.859}, "S1": {"Vzz_1e21_V_per_m2": -0.25, "asymmetry": 0.48, "isotope": "33S", "quadrupole_coupling_size_MHz": 0.427, "highest_NQR_line_MHz": 0.222}, "S2": {"Vzz_1e21_V_per_m2": -4.19, "asymmetry": 0.18, "isotope": "33S", "quadrupole_coupling_size_MHz": 7.04, "highest_NQR_line_MHz": 3.54}, "S3": {"Vzz_1e21_V_per_m2": -2.06, "asymmetry": 0.02, "isotope": "33S", "quadrupole_coupling_size_MHz": 3.46, "highest_NQR_line_MHz": 1.73}, "S4": {"Vzz_1e21_V_per_m2": 1.17, "asymmetry": 0.2, "isotope": "33S", "quadrupole_coupling_size_MHz": 1.96, "highest_NQR_line_MHz": 0.987}}}, "ground_state": {"method": "r²SCAN", "program": "dft", "energy_above_hull_meV_per_atom": 20, "magnetic_order": "none"}, "notes_on_the_results": {"notes": ["The remaining notes are on the crystal's structure and ground state.", "Another structure of this formula, one from the Materials Project in space group Fd-3m, lies 9 meV per atom below the crystal."]}, "run_times": {"this_property": ["r²SCAN single point with electric field gradients (14 atoms, 180 k-points): 23 s on 4 vCPUs (AMD EPYC)."]}}